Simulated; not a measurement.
{"series": "Crystals of La2 with 2 ligands bound by 1 O to 2 metal atoms, 4 ligands bound by 5 C", "what_changes": "the ligands, or the crystal's form", "about": "These values are gathered from the members' own records, and the series may have further members that aren't given here. A pair of members is compared in the methods that have both. The methods disagree on it if two put it in opposite orders, each by more than any stated margin, and it's otherwise too close to tell if one is within that margin. Signs are counted likewise. A percentage is null where the mean size is within the margin. Agreement between methods doesn't show that they're right.", "quantities": [{"quantity": "the static energy of sublimation, in kJ/mol", "methods_and_checks": ["Plane-wave PAW DFT in VASP 6.6.1, at 520 eV, without spin–orbit coupling. rev-vdW-DF2 relaxed the crystal, with its cell and in its starting symmetry unless a mode at Γ proved clearly unstable, and the free molecule. r²SCAN-D4, r²SCAN+rVV10 and, in all but the dearest crystals, PBE0-D4 are single points on those structures. The compound is taken to stay this crystal and to evaporate whole: melting, other crystal forms, the loss of a ligand and decomposition weren't calculated, so a value doesn't show that it can be sublimed. In a check against measurements, rev-vdW-DF2 met our marks for enthalpies and temperatures, but missed our mark for changes between like compounds. They're mostly halides, carbonyls, cyclopentadienyls and β-diketonates, with no amide or alkoxide. Some vibrations, single points and gases' shapes were redone after its first scores. On 69 measured crystals the enthalpy's mean error was 13% in rev-vdW-DF2, 13% in r²SCAN-D4, 19% in r²SCAN+rVV10 and 11% in PBE0-D4, with biases of +8%, +3%, +17% and +3%. Part of that is the measurements', as two of one compound differ by 13% on average, in the 39 that have several. In rev-vdW-DF2 the change between 92 like pairs was off by 14 kJ/mol (81% of its mean size), with the right sign in 40 of the 53 changes of 10 kJ/mol or more. On 29, the kelvins at which a measured pressure is reached were off by 8%, 12%, 8% and 12%, in that order of methods, and the pressures by a mean 1.0, 1.6, 1.0 and 1.7 powers of ten. For the 16 metal-organics, hypothetical packings included, log10 of the calculated pressure over the measured one averaged +1.2, +1.9, +0.1 and +2.4, and 9 M(acac)3's entropies of sublimation were 12 to 20% too high, which r²SCAN+rVV10's high enthalpies offset. Hypothetical packings were off by 24% in 25 enthalpies and 15% in 6 temperatures, in rev-vdW-DF2. The worst temperature, ZrBr4's, was off by -44%."], "members": [{"member": "La2(OtBu)2(C5H5)4 (OtBu is CC(C)(C)[O-]; C5H5 is c1cc[cH-]c1) in P2_1/c, hypothetical, packed as its analogue in COD 2217836", "note": "Free La2(OtBu)2(C5H5)4 has 1 mode under 15 cm⁻¹ in size. Unless it's only a group's turning, such a mode swings too far in the harmonic model, and each may overstate the pressure two to four times.", "rev-vdW-DF2": 172.0, "r²SCAN-D4": 151.6, "r²SCAN+rVV10": 177.7, "PBE0-D4": 148.1}, {"member": "La2(C5H4Me)4(OiPr)2 (C5H4Me is Cc1cc[cH-]c1; OiPr is CC(C)[O-]) in P2_1/c, hypothetical, packed as its analogue in COD 2011183", "rev-vdW-DF2": 173.2, "r²SCAN-D4": 152.1, "r²SCAN+rVV10": 176.1, "PBE0-D4": 151.9}], "agreement": {"margin": 2.0, "all methods": {"on_each_member's_sign": {"agree": 2, "disagree": 0}, "on_each_pair's_order": {"agree": 0, "disagree": 0, "too_close_to_tell": 1}}, "r²SCAN-D4 against rev-vdW-DF2": {"on_each_member's_sign": {"agree": 2, "disagree": 0}, "on_each_pair's_order": {"agree": 0, "disagree": 0, "too_close_to_tell": 1}, "mean_difference": -20.8, "mean_absolute_difference_as_percent_of_the_mean_size": 12.0, "mean_absolute_difference_in_changes_between_members_as_percent_of_their_mean_size": null}, "r²SCAN+rVV10 against rev-vdW-DF2": {"on_each_member's_sign": {"agree": 2, "disagree": 0}, "on_each_pair's_order": {"agree": 0, "disagree": 0, "too_close_to_tell": 1}, "mean_difference": 4.3, "mean_absolute_difference_as_percent_of_the_mean_size": 2.5, "mean_absolute_difference_in_changes_between_members_as_percent_of_their_mean_size": null}, "PBE0-D4 against rev-vdW-DF2": {"on_each_member's_sign": {"agree": 2, "disagree": 0}, "on_each_pair's_order": {"agree": 0, "disagree": 0, "too_close_to_tell": 1}, "mean_difference": -22.6, "mean_absolute_difference_as_percent_of_the_mean_size": 13.1, "mean_absolute_difference_in_changes_between_members_as_percent_of_their_mean_size": null}}}]}